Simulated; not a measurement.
{"formula": "Zr6BCl14", "space_group": "Cmce", "property": "refractive index and optical absorption", "method": {"name": "r²SCAN by independent particles, moved to HSE06's gap, without excitons, local fields, phonons or spin–orbit coupling", "program": "dft", "known_error": "Our tests don't cover a spectrum that fails its checks."}, "notes": ["Optical spectrum by independent particles, in the DFT code with r²SCAN, without excitons, local fields, phonons or spin–orbit coupling. Every transition is moved up by 0.39 eV, which makes the least direct gap 0.49 eV, as in HSE06. That is also its band gap.", "Coordinates of k are in the reciprocal axes of the conventional cell.", "The remaining notes are on the crystal's structure and ground state.", "r²SCAN can choose the wrong magnetic order, or give one to a crystal that really has none."], "caution": "Some of these results are doubtful; see the notes after them.", "values": {"refractive_index_at_589_nm": null, "onset_of_direct_absorption_at_1_per_μm_eV": null}, "structure": {"cell": {"a": 14.332, "b": 12.751, "c": 11.624}, "sites": [["Zr", "8f", 0, 0.1504, 0.1096], ["Zr", "16g", 0.1187, 0.0707, 0.8834], ["B", "4a", 0, 0, 0], ["Cl", "8d", 0.2519, 0, 0], ["Cl", "8e", 0.25, 0.3481, 0.25], ["Cl", "8f", 0, 0.1592, 0.7405], ["Cl", "16g", 0.1223, 0.0866, 0.2497], ["Cl", "16g", 0.1233, 0.2433, 0.992]], "relaxed_in": "r²SCAN", "starting_structure": "a measured one from the Crystallography Open Database"}, "ground_state": {"method": "r²SCAN", "program": "dft", "energy_above_hull_meV_per_atom": 0, "magnetic_order": "ferromagnetic", "kind_of_order_is_decided_in_this_method": false}, "notes_on_the_results": {"notes": ["The unshifted direct gap is under 0.15 eV. The dipoles grow as one over that gap, and a shift doesn't shrink them, so the absorption near the edge can be far too high. So none of the figures in these notes is given as a value.", "The transition across r²SCAN's least direct gap, at the zone-boundary point k = (1, 0, 0), is forbidden or nearly so: its Kane energy 2|p|²/m is under 0.01 eV. The first one at that point whose mean Kane energy is 1 eV or more lies 2.00 eV higher.", "Averaged over polarisations, absorption reaches 1 per μm (10⁴ cm⁻¹) at 0.59 eV, which is 0.09 eV above the band gap of 0.49 eV, and 10 per μm at 2.12 eV. At 589 nm (2.10 eV) it is 9.4 per μm.", "The polarisations' onsets lie close together: their spread, from where one reaches 1 per μm to where all do, is 0.03 eV.", "Up to 7 eV, the mean ε₂, smoothed by 0.1 eV, has peaks of 2.3 at 0.7 eV, 1.9 at 2.1 eV, 12 at 2.8 eV and 5.5 at 6.2 eV.", "With the ions held, the mean permittivity is 6.41 in the static limit, for a long-wave index of 2.53 and a birefringence of 0.209. At 589 nm the mean refractive index is 2.97 (3.33 along a, 2.78 along b and 2.81 along c), with a birefringence of 0.548. That photon's energy lies above the direct gap, so the index there is the real part of a complex one, and can change fast with the wavelength. The mean index rises by 1.0555 from 656 to 486 nm, for an Abbe number of 1.9, which doesn't count, since the crystal absorbs at or near those wavelengths.", "Sunlight (AM1.5G) offers 66.8 mA/cm² above the band gap of 0.49 eV, of which a film 500 nm thick on a mirror, with no reflection at its front, absorbs 26.8. With only the radiative loss of a perfect absorber with that gap, the film's efficiency would be 5.3%.", "The shift exceeds the gap that it corrects, so the strength of the absorption near the edge is uncertain. In a magnet one shift for all transitions is crude, and those within an ion's own shell, which colour many such crystals, are missing.", "The remaining notes are on the crystal's structure and ground state.", "In r²SCAN, a gap as narrow as this crystal's is often half the real one, or less."]}, "run_times": {"this_property": ["HSE06 single point with band energies, 2 runs (42 atoms, 4 k-points, bands at 4 k-points, spin-polarised): 62 to 65 s each on 32 vCPUs (AMD EPYC).", "r²SCAN single point with independent-particle optics (42 atoms, 36 k-points, 18-point k-mesh for the optics, 426 bands, k·p interpolation between the k-points, spin-polarised): 2.9 min on 16 vCPUs (AMD EPYC).", "r²SCAN single point with independent-particle optics (42 atoms, 36 k-points, 1 k-point for the optics, 112 empty bands, spin-polarised): 1.9 min on 16 vCPUs (AMD EPYC).", "Together these used 2.4 vCPU-hours."]}}